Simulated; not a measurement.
{"formula": "BaSeF", "space_group": "C2/m", "property": "band gap under pressure", "method": {"name": "r²SCAN+rVV10, from cells of slightly less and more volume with the shape and atoms relaxed, at 0 K", "program": "dft", "known_error": "In our tests of r²SCAN on nine mostly stiff crystals without moments, the gap's dE/d ln V was on average 1.0 eV from the measured one and its dE/dP 7 meV per GPa, though a soft crystal's error per GPa can be many times that."}, "notes": ["The remaining notes are on the crystal's structure and ground state.", "The gap in r²SCAN+rVV10 is typically 20 to 30% too narrow, by our tests."], "caution": "Some of these results are doubtful; see the notes after them.", "structure": {"cell": {"a": 6.274, "b": 6.371, "c": 7.452, "beta": 103.78}, "sites": [["Ba", "4i", 0.2072, 0, 0.8008], ["Se", "4i", 0.348, 0, 0.3702], ["F", "4g", 0, 0.2379, 0]], "relaxed_in": "r²SCAN+rVV10", "starting_structure": "a calculated one from the Alexandria database"}, "values": {"gap_slope_with_pressure_meV_per_GPa": 2.7, "gap_slope_with_log_volume_eV": -0.12, "least_direct_gap_slope_with_log_volume_eV": -0.01, "hydrostatic_bulk_modulus_GPa": 46.3}, "ground_state": {"method": "r²SCAN+rVV10", "program": "dft", "energy_above_hull_meV_per_atom": 0, "band_gap_eV": 2.15, "magnetic_order": "none"}, "notes_on_the_results": {"notes": ["With 2% less and more volume (steps of 0.02 in ln V), and the shape and atoms relaxed, the pressure changes by +0.97 and −0.88 GPa, which is a bulk modulus of 46.3 GPa. Each 1% of volume changes a by 0.23%, b by 0.24% and c by 0.50%, and the angles too.", "The r²SCAN+rVV10 gap changes by +2 meV when squeezed and by −3 meV when stretched, so dE/d ln V is −0.12 eV and dE/dP is 2.7 meV per GPa.", "The least direct gap changes by 0 meV when squeezed and by 0 meV when stretched, so its dE/d ln V is −0.01 eV and its dE/dP is 0.3 meV per GPa.", "A slope of under 1 eV in the volume is within the method's error, so even its sign is unsure.", "The remaining notes are on the crystal's structure and ground state.", "The crystal's relaxation began in space group P-1 with 6 atoms in the primitive cell, and ended within 0.03 Å of the higher symmetry of space group C2/m."]}, "run_times": {"this_property": ["r²SCAN+rVV10 relaxation in a fixed cell, 9 runs (6 atoms, 280 k-points): from 9 s (1 step) to 32 s (5 steps) on 16 vCPUs (Intel Xeon), summing to 2.6 min.", "r²SCAN+rVV10 single point with band energies, 3 runs (6 atoms, 72 k-points): from 14 s (bands at 114 k-points) to 16 s (bands at 81 k-points) on 4 vCPUs (Intel Xeon), summing to 46 s.", "Together these used 45 vCPU-minutes."]}}